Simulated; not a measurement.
{"formula": "Sr2LaAl2O7", "space_group": "I4/mmm", "property": "magnetic ground state among collinear orders", "method": {"name": "r²SCAN", "program": "our DFT code", "known_error": "On oxides and halides that come out as metals without a U in our tests, it told rightly whether a magnet has a net moment or is an antiferromagnet in 25 of 44, and gave moments to 32 of 38 that have no magnetic order. Its competing phases and elements may have used any of our builds. Put on one zero, their energies agreed within 0.13 meV per atom in nine of ten, but about one magnetic run in fifty ended in another state."}, "notes": ["The moments are spins alone, and a site's is that within a sphere whose radius is about 0.4 of its atom's shortest bond.", "A label such as O1 counts that element's sites, in the structure's order.", "r²SCAN can give a metal moments that are too large, or that the real one lacks, and can choose the wrong order."], "caution": "Some of these results are doubtful; see the notes after them.", "values": {"magnetic_order": "ferromagnetic", "kind_of_order_is_decided_in_this_method": false, "net_moment_μB_per_formula_unit": 1.0, "magnetisation_T": 0.081, "site_moments_μB": {"O1": 0.18, "O2": 0.13, "O3": 0.13}, "spin_polarisation_at_fermi_level_percent": -96, "whole_band_gap_of_the_insulating_spin_eV": 4.92, "list_of_orders": [{"order": "parallel spins", "energy_meV_per_magnetic_atom": 0}, {"order": "spins opposed in all of the O1–O1 pairs at 10.37 Å", "energy_meV_per_magnetic_atom": 1.6}, {"order": "no moments", "energy_meV_per_magnetic_atom": 8.4}]}, "structure": {"cell": {"a": 3.793, "c": 20.041}, "sites": [["Sr", "4e", 0, 0, 0.184], ["La", "2a", 0, 0, 0], ["Al", "4e", 0, 0, 0.4031], ["O", "2b", 0, 0, 0.5], ["O", "4e", 0, 0, 0.3088], ["O", "8g", 0, 0.5, 0.0914]], "relaxed_in": "r²SCAN", "starting_structure": "a calculated one, made by putting other elements into a structure from the Materials Project or the Crystallography Open Database and relaxing it with the learned potential PET-OMat"}, "ground_state": {"method": "r²SCAN", "program": "our DFT code", "energy_above_hull_meV_per_atom": 36}, "repeats": [{"of": "relaxation and ground state", "report": ["VASP relaxed Sr₂LaAl₂O₇ again in r²SCAN, from our DFT code's structure but with its own starting spins, with VASP's own PAW files and energies of the elements. Our DFT code's values are in brackets.", "It has space group I4/mmm, with a = 3.792 Å (3.793 Å), c = 20.020 Å (20.041 Å), and no atom shifted by more than 0.002 Å within the cell.", "Formation energy: −3.225 eV per atom (−3.211).", "Volume: 12.00 Å³ per atom (12.01).", "Gap: 0.00 eV (0.00).", "Net moment: 1.00 μB per formula unit (1.00).", "Largest site moment: 0.19 μB (0.18).", "Magnetism: undecided, since the lowest states are too close to rank with confidence. One has opposed spins and no net moment, and the results here are for another, which is ferromagnetic, with a net moment of 1.00 μB per formula unit (μ₀M = 0.081 T). The moments within atomic spheres, whose radii are about 0.4 of each atom's shortest bond and so grow with it, are O1 0.19, O2 0.13, O3 0.13 μB.", "This is the lowest state found from five collinear starts. On the structure relaxed from parallel spins, rougher runs with fewer k-points give the states these energies in meV per O, by the share of O1–O1 pairs that are opposed: parallel, 0; all at 10.36 Å, +1.6; no moments, +7.8. With the full k-points, and relaxed only where that promised a gain, the best other state lies 1.5 meV per O higher."], "run_times": {"this_calculation": ["VASP, r²SCAN single point, 7 runs (light settings): from 1.9 min (12 atoms, 100 k-points) to 14 min (24 atoms, 64 k-points, spin-polarised) on 4 vCPUs, summing to 40 min.", "VASP, r²SCAN single point, 3 runs (spin-polarised): from 3.6 min (12 atoms, 324 k-points) to 15 min (24 atoms, 162 k-points) on 16 vCPUs, summing to 29 min.", "The learned potential PET-OMat, finite-difference Hessian to precondition DFT's relaxation (12 atoms): 8 s on 4 vCPUs (Intel Xeon).", "VASP, r²SCAN relaxation (12 atoms, 128 k-points, spin-polarised, 2 steps): 3.8 min on 16 vCPUs (AMD EPYC).", "VASP, r²SCAN single point with band energies (12 atoms, 324 k-points, bands at 98 k-points, spin-polarised): 6.7 min on 16 vCPUs (Intel Xeon).", "Together these used 13 vCPU-hours."]}}], "notes_on_the_results": {"notes": ["By their coarse meshes of k-points, the list's energies can be several meV off.", "The polarisation is averaged over about 0.1 eV, and is negative since it favours the minority spin.", "The magnetic order is undecided, since the lowest states are too close to rank with confidence. One of them has opposed spins and no net moment, and the values are for another.", "This is the lowest state found from five collinear starts. The list's distances and energies, per O, are from rougher runs with fewer k-points, on the structure relaxed from parallel spins. With the full k-points, and relaxed only where that promised a gain, the best other state lies 1.4 meV per O higher.", "The ground state's Fermi level lies about 0.3 eV below a gap of about 4.6 eV, with 1 hole between them for every 12 atoms. It is a half-metal, with its gap in the majority spin. The crystal's carriers and moments are those of holes in its anions' p bands. A functional without exact exchange spreads such holes too far, and so can a hybrid on the same symmetric structure. A real crystal would probably trap them, on single anions or in bonds between two, and not be a magnetic metal."]}}